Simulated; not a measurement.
{"film": "amorphous GeO₂", "guest": "Bi", "method": "Plane-wave PAW DFT in our DFT code, at Γ, in fixed periodic cells with one added atom of the guest. Many starts were proposed by a learned potential, and r²SCAN found every structure here, with a cutoff of 330 eV, coarse grids and a held total spin. Energies are single points at those structures, with a free spin and the program's search for lower electronic states, in r²SCAN, r²SCAN+rVV10 and PBEsol at 570 eV, and in HSE06 and DD-PBE0 at 510 eV. (The cutoffs are smooth, and the program's warnings quote their upper ends, 10% higher.) Another method may prefer another site, spin or path than r²SCAN's. DD-PBE0 is PBE0 with 1/ε∞ of exact exchange, here 0.4. A full shell with a wide gap was tested for a magnetic state only in r²SCAN. There is no spin–orbit coupling, and no thermal or zero-point term. A cell's highest filled and lowest empty Kohn–Sham levels are given where they lie at the guest, shifted for its images, which can put them outside the gap.", "cells": "The film is modelled by 6 periodic cells, with no surface, which were chosen from 11 for a low energy and a wide gap. First the learned potential PET-MAD-S 1.6 quenched them from the melt at a median rate of about 60 K/ps, with springs to keep hot anions from pairing. r²SCAN, in an earlier build of our DFT code, then aged each by keeping whichever of over 100 local disturbances lowered it, and r²SCAN+rVV10 relaxed it to zero stress. This record uses 2 of them.", "check_against_measurements": "We found no measured energy of solution or charge level to check these against. Ten ions' bonds in silica, two silicate glasses and As₂Se₃ were a mean of 3.7% from those in X-ray absorption, and mostly too long, which missed our mark of 3%. The measured ions have compensating charges nearby, which these lack, and six are in a glass of another composition.", "known_errors": "Cells scatter by a median 0.14 eV, and in 10 trials another seed's first search moved the stablest energy by a mean of 0.15 eV (each about 6% of a typical one), and at worst by 0.65 eV. In cells four times as large, 9 energies at charge +1 moved by a mean of 0.02 eV (about 1%), 16 at +2 by 0.10 eV (2%), and 10 at higher charges by 0.25 eV (5%), and at worst by 0.53 eV. About a tenth of charged sites have a potential that is centred away from the guest, and can be further off. VASP's r²SCAN, at the same structures, differed from 21 energies of solution by a mean of 0.04 eV (1.5%). A search twice as hard found a site over 0.1 eV lower for 16 of 81 charges, and ended that much higher for 3. Real films have rarer and deeper sites, and other defects, than a few small cells do, and their density may differ.", "film_alone": {"atoms_in_a_cell": {"Ge": 36, "O": 72}, "density_g_per_cm3": 3.45, "r²SCAN_permittivity_at_Γ_as_a_median_of_three_cells": {"static": 5.12, "optical": 2.5}, "gap_at_Γ_eV": {"r²SCAN": 4.08, "r²SCAN+rVV10": 4.04, "PBEsol": 3.39, "HSE06": 5.33, "DD-PBE0": 7.73}}, "definitions": "An energy of solution is that of moving one atom from its own crystal (rhombohedral Bi, relaxed in each semilocal method on a dense mesh), or from the vacuum, to the lowest site found in a cell. Any electrons go to or from the middle of that method's gap. A real contact sets another Fermi level, and each eV higher adds the charge × 1 eV, so a negative energy needn't mean that the metal dissolves. A charge is the whole cell's, and needn't be the guest's oxidation state. Its images are corrected by Kumagai and Oba's scheme. Charges from −1 to +3 were tried. A learned potential relaxed over 100 starts in a cell, in its voids and its bonds, and at each charge r²SCAN relaxed the lowest few and some others. In cell 2 r²SCAN also started from low sites found there for Sb. The guest replaces no atom, so a slow reaction with the film could end lower. A charge has values only if r²SCAN leaves no loose electron, hole or spin in the film in at least half of the cells, though the film's own bonds may take up or give a pair of electrons. A level under 0 or over the gap lies in a band. Two of the film's atoms count as bonded up to 0.33 Å over their covalent radii's sum, unless both are Si, Ge, B or P and they share two or more N, O or C neighbours. A bond is listed as broken or made only if their distance also changes by over 0.5 Å, and a metal's contacts with metals, Si or Ge aren't listed.", "stablest_charge_at_mid-gap": {"r²SCAN": "+1", "r²SCAN+rVV10": "+1", "PBEsol": "+1", "HSE06": "+1", "DD-PBE0": "+1"}, "its_mean_energy_of_solution_eV": {"from_its_crystal": {"r²SCAN": -0.97, "r²SCAN+rVV10": -1.11, "PBEsol": -0.93}, "from_the_free_atom": {"r²SCAN": -3.25, "r²SCAN+rVV10": -3.66, "PBEsol": -3.84, "HSE06": -3.21, "DD-PBE0": -3.08}}, "references'_moments_μB": {"the_free_atom": 3.0}, "mean_charge_levels_over_the_valence_edge_eV": {"r²SCAN": {"+3/+1": 1.11, "+1/−1": 3.59}, "r²SCAN+rVV10": {"+3/+1": 1.11, "+1/−1": 3.56}, "PBEsol": {"+3/+1": 0.93, "+1/−1": 3.16}, "HSE06": {"+3/+1": 2.01, "+1/0": 4.55, "0/−1": 4.59}, "DD-PBE0": {"+3/+1": 3.41, "+1/0": 5.93, "0/−1": 6.25}}, "methods_agree_on": {"the_stablest_charge": true, "the_sign_from_its_crystal": true, "the_sign_from_the_free_atom": true}, "by_charge": {"−1": {"mean_from_its_crystal_eV": {"r²SCAN": 2.12, "r²SCAN+rVV10": 1.97, "PBEsol": 2.0}, "mean_from_the_free_atom_eV": {"r²SCAN": -0.16, "r²SCAN+rVV10": -0.58, "PBEsol": -0.9, "HSE06": 0.59, "DD-PBE0": 1.37}, "r²SCAN_lowest_sites": {"cell 1": {"from_its_crystal_eV": 2.05, "charge_correction_in_that_eV": 0.27, "film's_bonds_changed": {"broken": {"Ge–O": 5}, "made": {"Ge–O": 4}}, "neighbours_Å": "O 2.08, O 2.24, Ge 2.79", "guest's_Bader_charge_e": 1.32, "cell's_moment_μB": 0, "highest_filled_level": {"over_the_film's_valence_edge_eV": 3.28, "share_on_the_guest": 0.35}, "atoms_within_3.6_Å_of_the_guest_xyz": "O -0.15 0.70 1.96; O 1.26 -1.74 0.64; Ge -2.49 -1.23 -0.26; O -2.84 0.59 0.19; O -1.39 -2.26 -1.32; O 3.18 0.22 0.92; Ge -1.36 0.64 3.17; Ge 0.61 -3.07 1.59"}, "cell 2": {"from_its_crystal_eV": 2.18, "charge_correction_in_that_eV": 0.21, "film's_bonds_changed": {"broken": {"Ge–O": 2}}, "neighbours_Å": "O 2.09, O 2.18, O 2.40, Ge 2.90", "guest's_Bader_charge_e": 1.84, "cell's_moment_μB": 0, "highest_filled_level": {"over_the_film's_valence_edge_eV": 2.49, "share_on_the_guest": 0.08}, "atoms_within_3.6_Å_of_the_guest_xyz": "O -1.70 0.30 1.18; O 1.18 1.73 0.62; O 1.25 -0.67 1.94; O 0.89 -2.59 0.22; O 1.99 0.88 -1.85; Ge -0.68 2.34 -1.58; O -1.56 -2.44 -1.10; Ge 2.56 1.80 -0.42; Ge -1.90 0.54 2.86; Ge -0.20 -3.50 -0.74"}}}, "0": {"mean_from_its_crystal_eV": {"r²SCAN": 0.58, "r²SCAN+rVV10": 0.44, "PBEsol": 0.74}, "mean_from_the_free_atom_eV": {"r²SCAN": -1.7, "r²SCAN+rVV10": -2.11, "PBEsol": -2.16, "HSE06": -1.33, "DD-PBE0": -1.02}, "r²SCAN_lowest_sites": {"cell 1": {"from_its_crystal_eV": 0.04, "film's_bonds_changed": {"broken": {"Ge–O": 5}, "made": {"Ge–O": 4}}, "neighbours_Å": "O 2.06, O 2.22", "guest's_Bader_charge_e": 1.42, "cell's_moment_μB": 1.0, "guest's_Hirshfeld_moment_μB": 0.7, "highest_filled_level": {"over_the_film's_valence_edge_eV": 3.21, "share_on_the_guest": 0.59}, "atoms_within_3.6_Å_of_the_guest_xyz": "O -0.41 0.66 1.91; O 1.09 -1.83 0.63; O 2.94 0.05 0.84; O -3.13 0.14 0.04; O -1.99 -2.11 -1.26; Ge 0.34 -3.13 1.56; Ge -1.67 0.58 3.09"}, "cell 2": {"from_its_crystal_eV": 1.12, "film's_bonds_changed": {"broken": {"Ge–O": 1}}, "neighbours_Å": "O 2.05, O 2.21", "guest's_Bader_charge_e": 1.39, "cell's_moment_μB": 1.0, "guest's_Hirshfeld_moment_μB": 0.75, "highest_filled_level": {"over_the_film's_valence_edge_eV": 3.03, "share_on_the_guest": 0.65}, "atoms_within_3.6_Å_of_the_guest_xyz": "O 0.70 1.89 0.33; O 0.88 0.29 -2.00; O -1.43 1.44 -2.01; O 0.34 1.28 3.01; O -2.45 -2.26 0.54; Ge 2.59 -0.06 -2.24; O -3.40 0.37 0.44; Ge 0.07 3.51 0.37"}}}, "+1": {"mean_from_its_crystal_eV": {"r²SCAN": -0.97, "r²SCAN+rVV10": -1.11, "PBEsol": -0.93}, "mean_from_the_free_atom_eV": {"r²SCAN": -3.25, "r²SCAN+rVV10": -3.66, "PBEsol": -3.84, "HSE06": -3.21, "DD-PBE0": -3.08}, "r²SCAN_lowest_sites": {"cell 1": {"from_its_crystal_eV": -1.32, "charge_correction_in_that_eV": 0.33, "film's_bonds_changed": {"broken": {"Ge–O": 5}, "made": {"Ge–O": 4}}, "neighbours_Å": "O 2.01, O 2.17, O 2.23", "guest's_Bader_charge_e": 2.03, "cell's_moment_μB": 0, "highest_filled_level": {"over_the_film's_valence_edge_eV": 0.12, "share_on_the_guest": 0.02}, "atoms_within_3.6_Å_of_the_guest_xyz": "O -0.93 0.22 1.77; O 0.53 -2.06 0.45; O 2.15 0.00 0.59; O 0.75 3.07 0.37; O 2.30 -1.73 -1.56; Ge 2.54 -2.07 0.21; Ge 3.36 0.99 -0.27; O -2.42 -2.29 -1.25; O 2.85 1.00 -1.94"}, "cell 2": {"from_its_crystal_eV": -0.63, "charge_correction_in_that_eV": 0.34, "film's_bonds_changed": {"broken": {"Ge–O": 1}}, "neighbours_Å": "O 2.05, O 2.17, O 2.24, O 2.67", "guest's_Bader_charge_e": 2.0, "cell's_moment_μB": 0, "highest_filled_level": {"over_the_film's_valence_edge_eV": 0.33, "share_on_the_guest": 0.02}, "atoms_within_3.6_Å_of_the_guest_xyz": "O 0.59 1.63 1.08; O 0.68 -1.37 1.53; O -1.62 -0.30 1.52; O 2.54 -0.80 -0.08; O -2.44 1.97 0.31; O 1.79 -0.73 -2.65; Ge 2.40 -1.78 1.40; Ge -2.43 1.23 1.90; Ge -0.73 -1.46 2.99; Ge 0.82 3.33 0.70"}}}, "+2": {"mean_from_its_crystal_eV": {"r²SCAN": 0.38, "r²SCAN+rVV10": 0.2, "PBEsol": 0.38}, "mean_from_the_free_atom_eV": {"r²SCAN": -1.9, "r²SCAN+rVV10": -2.34, "PBEsol": -2.52, "HSE06": -2.08, "DD-PBE0": -2.2}, "r²SCAN_lowest_sites": {"cell 1": {"from_its_crystal_eV": 0.38, "charge_correction_in_that_eV": 1.25, "film's_bonds_changed": {"broken": {"Ge–O": 5}, "made": {"Ge–O": 4}}, "neighbours_Å": "O 1.97, O 2.37, O 2.53, O 2.55", "guest's_Bader_charge_e": 2.05, "cell's_moment_μB": 1.0, "guest's_Hirshfeld_moment_μB": 0.01, "highest_filled_level": {"over_the_film's_valence_edge_eV": -0.8, "share_on_the_guest": 0.02}, "lowest_empty_level": {"over_the_film's_valence_edge_eV": 0.9, "share_on_the_guest": 0.03}, "atoms_within_3.6_Å_of_the_guest_xyz": "O -0.77 -0.33 1.78; O 2.27 -0.58 0.40; O 0.89 2.35 0.32; O 0.50 -2.50 0.15; O -1.72 2.58 0.80; Ge 2.31 -2.42 0.02; O -3.47 -0.69 -0.14"}, "cell 2": {"from_its_crystal_eV": 0.38, "charge_correction_in_that_eV": 1.07, "film's_bonds_changed": {"made": {"Ge–O": 1}}, "neighbours_Å": "O 2.23, O 2.34, O 2.55, O 2.69", "guest's_Bader_charge_e": 1.47, "cell's_moment_μB": 1.0, "guest's_Hirshfeld_moment_μB": 0.79, "highest_filled_level": {"over_the_film's_valence_edge_eV": 0.95, "share_on_the_guest": 0.69}, "lowest_empty_level": {"over_the_film's_valence_edge_eV": 2.74, "share_on_the_guest": 0.68}, "atoms_within_3.6_Å_of_the_guest_xyz": "O -0.65 1.96 -0.84; O -0.35 1.17 1.99; O 0.23 0.21 -2.54; O 0.73 -1.21 2.29; Ge -0.65 1.74 -2.64; Ge -0.09 -0.03 3.33; O 2.54 2.22 0.22; O 2.94 0.26 -1.84"}}}, "+3": {"mean_from_its_crystal_eV": {"r²SCAN": 0.89, "r²SCAN+rVV10": 0.7, "PBEsol": 0.6}, "mean_from_the_free_atom_eV": {"r²SCAN": -1.39, "r²SCAN+rVV10": -1.84, "PBEsol": -2.3, "HSE06": -1.89, "DD-PBE0": -2.17}, "r²SCAN_lowest_sites": {"cell 1": {"from_its_crystal_eV": 0.96, "charge_correction_in_that_eV": 2.45, "film's_bonds_changed": {"broken": {"Ge–O": 5}, "made": {"Ge–O": 5}}, "neighbours_Å": "O 2.02, O 2.29, O 2.39, O 2.69", "guest's_Bader_charge_e": 2.07, "cell's_moment_μB": 0, "atoms_within_3.6_Å_of_the_guest_xyz": "O 0.34 -1.02 1.71; O -0.29 1.95 1.16; O -1.88 -1.45 -0.23; O 2.16 1.52 0.51; O -2.53 1.06 0.05; O -1.07 1.37 -2.65; Ge 1.16 2.96 0.80; Ge -3.30 -0.39 -0.55; Ge -0.65 -1.04 3.17; O -1.73 0.34 2.97"}, "cell 2": {"from_its_crystal_eV": 0.83, "charge_correction_in_that_eV": 2.37, "film's_bonds_changed": {"made": {"Ge–O": 1}}, "neighbours_Å": "O 2.15, O 2.30, O 2.33, O 2.56, O 2.59", "guest's_Bader_charge_e": 2.07, "cell's_moment_μB": 0, "atoms_within_3.6_Å_of_the_guest_xyz": "O -1.33 1.50 -0.78; O 1.57 1.67 0.15; O -0.97 0.75 1.98; O -0.55 -0.25 -2.49; O 1.95 -0.17 -1.70; O 0.04 -1.64 2.25; Ge -1.47 1.27 -2.58; Ge 2.72 1.35 -1.24; Ge 1.04 -0.67 -3.17; Ge -0.84 -0.52 3.30"}}}}, "doubts": ["The cells are too small for a higher charge, which may be stabler."], "run_times": ["the guest's starting places, by geometry alone, 2 runs: 7 to 9 s each on 4 vCPUs (AMD EPYC 9755).", "relaxations with a learned potential, and not DFT, 20 runs (109 atoms): 3 to 24 s each on one shared H100.", "relaxations at each charge, in r²SCAN at the searches' cutoff, in our DFT code, 2 runs (109 atoms): 159 to 212 s each on one H100.", "relaxations at each charge, in r²SCAN at the searches' cutoff, in our DFT code, 6 runs (109 atoms): 91 to 2,161 s each on 4 vCPUs (AMD EPYC 9755).", "single points in r²SCAN, then r²SCAN+rVV10, then PBEsol, with the search for lower states, in our DFT code, 12 runs (108 to 109 atoms): 54 to 794 s each on 8 vCPUs (AMD EPYC, AMD EPYC 9755).", "single points in HSE06, then DD-PBE0, with the search for lower states, in our DFT code, 2 runs (108 atoms): 15 s each on one H200.", "relaxations of the film with the guest taken out, in r²SCAN at the searches' cutoff, in our DFT code, 2 runs (108 atoms): 740 to 1,250 s each on 4 vCPUs (AMD EPYC 9755).", "single points in r²SCAN, with the search for lower states, in our DFT code (108 atoms): 405 s on 8 vCPUs (AMD EPYC 9755).", "single points in HSE06, then DD-PBE0, with the search for lower states, in our DFT code, 10 runs (109 atoms): 15 to 39 s each on one H100.", "the free atom in r²SCAN, in our DFT code (1 atoms): 50 s on 8 vCPUs (AMD EPYC).", "the free atom in r²SCAN+rVV10, in our DFT code (1 atoms): 84 s on 8 vCPUs (AMD EPYC).", "the free atom in PBEsol, in our DFT code (1 atoms): 26 s on 8 vCPUs (AMD EPYC).", "the free atom in HSE06, in our DFT code (1 atoms): 40 s on 8 vCPUs (AMD EPYC).", "the free atom in DD-PBE0, in our DFT code (1 atoms): 40 s on 8 vCPUs (AMD EPYC 9755).", "the guest's own crystal, relaxed in r²SCAN, in our DFT code (2 atoms): 26 s on 8 vCPUs (AMD EPYC).", "the guest's own crystal, relaxed in r²SCAN+rVV10, in our DFT code (2 atoms): 35 s on 8 vCPUs (AMD EPYC).", "the guest's own crystal, relaxed in PBEsol, in our DFT code (2 atoms): 16 s on 8 vCPUs (AMD EPYC)."]}